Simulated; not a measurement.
{"formula": "RbKB2Br8", "space_group": "R-3", "property": "electric field gradients and quadrupole couplings", "method": {"name": "r²SCAN+rVV10", "program": "dft", "known_error": "In our tests on 74 crystals, 83 quadrupole couplings of various elements lay typically 10% from the measured ones, and within 25% four times in five, though small ones can be far off."}, "notes": ["The gradients are for atoms at rest. Vzz is the tensor's principal value of largest size. A coupling is the size of eQVzz/h, for the isotope's tabulated quadrupole moment Q (Stone, IAEA, INDC(NDS)-0833, 2021). A site's number counts its element's sites in the structure's order.", "The remaining notes are on the crystal's structure and ground state.", "The gap of a halide in r²SCAN+rVV10 is typically 25 to 35% too narrow, by our tests."], "values": {"sites": {"Rb": {"Vzz_1e21_V_per_m2": -1.54, "asymmetry": 0.0, "isotope": "87Rb", "quadrupole_coupling_size_MHz": 4.96, "highest_NQR_line_MHz": 2.48}, "K": {"Vzz_1e21_V_per_m2": -0.196, "asymmetry": 0.0, "isotope": "39K", "quadrupole_coupling_size_MHz": 0.286, "highest_NQR_line_MHz": 0.143}, "B": {"Vzz_1e21_V_per_m2": -0.157, "asymmetry": 0.0, "isotope": "11B", "quadrupole_coupling_size_MHz": 0.154, "highest_NQR_line_MHz": 0.077}, "Br1": {"Vzz_1e21_V_per_m2": 48.9, "asymmetry": 0.0, "Vzz_axis": "along c (towards a neighbouring B)", "isotope": "79Br", "quadrupole_coupling_size_MHz": 365, "highest_NQR_line_MHz": 183}, "Br2": {"Vzz_1e21_V_per_m2": 46.3, "asymmetry": 0.09, "Vzz_axis": "towards a neighbouring B", "isotope": "79Br", "quadrupole_coupling_size_MHz": 346, "highest_NQR_line_MHz": 173}}}, "structure": {"cell": {"a": 6.638, "c": 28.656}, "sites": [["Rb", "3a", 0, 0, 0], ["K", "3b", 0, 0, 0.5], ["B", "6c", 0, 0, 0.2579], ["Br", "6c", 0, 0, 0.3281], ["Br", "18f", 0.0199, 0.4142, 0.4327]], "relaxed_in": "r²SCAN+rVV10", "starting_structure": "a calculated one from the Alexandria database"}, "ground_state": {"method": "r²SCAN+rVV10", "program": "dft", "energy_above_hull_meV_per_atom": 1, "magnetic_order": "none"}, "notes_on_the_results": {"notes": ["By Löwdin's projections, Br1's p orbital along the axis of Vzz holds 1.40 electrons, and the two across it 1.92 each on average; Br2's p orbital along the axis of Vzz holds 1.42 electrons, and the two across it 1.93 each on average. These counts move charge from anions to cations, so they compare only between sites with like neighbours, and to about 0.03 electron. In our tests such counts followed large changes of a gradient, but not always those of about 10%."]}, "run_times": {"this_property": ["r²SCAN+rVV10 single point with electric field gradients (12 atoms, 108 k-points): 24 s on 4 vCPUs (Intel Xeon).", "r²SCAN+rVV10 single point (12 atoms, 108 k-points): 34 s on 4 vCPUs (Intel Xeon).", "Together these used 3.9 vCPU-minutes."]}}